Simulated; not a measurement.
{"formula": "Mg2HgZnS4", "space_group": "I-42m", "property": "spin–orbit splittings at the band edges", "method": {"name": "r²SCAN with spin–orbit coupling", "program": "dft", "known_error": "In our tests on 11 semiconductors with no atom heavier than tellurium, r²SCAN's split-off energies were typically 5% under the measured ones (in Carrier and Wei, arXiv:cond-mat/0403409), while its gaps are usually too narrow, and its spin splittings have had only one test against measurement (Sakano et al., arXiv:1205.3005)."}, "notes": ["The bands, and so the gap, were made self-consistent with spin–orbit coupling, with no atom moved.", "The remaining notes are on the crystal's structure and ground state.", "The gap in r²SCAN is typically 20 to 30% too narrow, by our tests."], "values": {"r²SCAN_gap_without_the_coupling_eV": 2.19, "r²SCAN_gap_with_the_coupling_eV": 2.17, "valence_top_at": "Γ", "conduction_bottom_at": "Γ", "valence_spin_splitting_meV": 2, "valence_spin_splitting_coefficient_α_eV_Å": 0.14, "conduction_spin_splitting_meV": 0, "conduction_spin_splitting_coefficient_α_eV_Å": "under 0.05"}, "structure": {"cell": {"a": 5.691, "c": 11.156}, "sites": [["Mg", "4d", 0, 0.5, 0.25], ["Hg", "2a", 0, 0, 0], ["Zn", "2b", 0, 0, 0.5], ["S", "8i", 0.2325, 0.2325, 0.3741]], "relaxed_in": "r²SCAN", "starting_structure": "a calculated one from the Alexandria database"}, "ground_state": {"method": "r²SCAN", "program": "dft", "energy_above_hull_meV_per_atom": 29, "magnetic_order": "none"}, "notes_on_the_results": {"notes": ["Without the coupling, the valence edge at Γ has three levels within 71 meV. With it, the second pair of levels there lies 19 meV lower than the first, and the third 91 meV lower. The closest fit to one threefold level has a split-off energy of 40 meV. That doesn't count as a value, since unrelated levels can fit so small an energy by chance.", "Without the coupling, the conduction edge isn't a threefold level that lies clear of the other bands, so it gets no split-off energy.", "Spins at the valence edge: the band's two branches lie 2.3 meV apart. The edge lies 0.008 Å⁻¹ from Γ, where time reversal makes them meet, and under 1 meV higher than the band there. Near Γ they part by 2αk, with a linear coefficient α of 0.14 eV Å across [0 0 1] and next to nothing along it. The two branches carry next to no spin.", "Spins at the conduction edge: the band's two branches lie within 1 meV of each other. Near Γ they have no splitting that is linear in k, or one with a coefficient under 0.05 eV Å."]}, "run_times": {"this_property": ["r²SCAN+SOC single point with band energies (8 atoms, 75 k-points, with a search for the band edges): 38 s on 16 vCPUs (AMD EPYC)."]}}